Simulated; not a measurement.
{"formula": "Y2Co2In", "space_group": "Immm", "property": "magnetic moments under pressure", "method": {"name": "r²SCAN, from cells of slightly less and more volume with the shape and atoms relaxed, at 0 K", "program": "dft", "known_error": "In our tests of r²SCAN on three strongly magnetic metals, the net moment's fall with pressure was within 12% of the measured one in two of them, but three times too small in YFe₂, and in 29 crystals whose d ln m/d ln V was 1 or more, another meta-GGA found no magnetic order in half, and typically differed by a factor of two in the rest."}, "notes": ["The remaining notes are on the crystal's structure and ground state.", "r²SCAN puts the magnetic metals Cr, Fe and Co too low in energy beside many of their compounds, so one that has been made can seem unstable, most of all where that element is among its competing phases.", "r²SCAN can give a metal moments that are too large, or that the real one lacks, and can choose the wrong order."], "caution": "The crystal's structure or ground state is in some doubt; see the notes after the results.", "values": {"log_moment_slope_with_log_volume": 1.53, "hydrostatic_bulk_modulus_GPa": 70.7}, "structure": {"cell": {"a": 4.278, "b": 5.71, "c": 8.437}, "sites": [["Y", "4i", 0, 0, 0.2953], ["Co", "4g", 0, 0.3072, 0], ["In", "2b", 0, 0.5, 0.5]], "relaxed_in": "r²SCAN", "starting_structure": "a guess, made by putting other elements into another crystal's structure, and relaxing or resizing it with learned potentials"}, "ground_state": {"method": "r²SCAN", "program": "dft", "energy_above_hull_meV_per_atom": 98, "magnetic_order": "ferromagnetic", "kind_of_order_is_decided_in_this_method": false}, "notes_on_the_results": {"notes": ["With 2% less and more volume (steps of 0.02 in ln V), and the shape and atoms relaxed, in the same magnetic order, the pressure changes by +1.45 and −1.38 GPa, which is a bulk modulus of 70.7 GPa. Each 1% of volume changes a by 0.18%, b by 0.38% and c by 0.44%.", "The integral of the spin density's size, which is 0.96 μB per atom, changes by −3.26% when squeezed and by +2.86% when stretched, so d ln m/d ln V is 1.53. The net moment changes by −0.045 and +0.030 μB per formula unit.", "The remaining notes are on the crystal's structure and ground state.", "Another structure of this formula, one built by analogy with a form of Y₂Ni₂In, in space group Cmmm, lies 85 meV per atom below the crystal.", "The magnetic order is undecided, since the lowest states are too close to rank with confidence."]}, "run_times": {"this_property": ["r²SCAN relaxation in a fixed cell, 8 runs (5 atoms, 864 k-points, spin-polarised): from 9 s (3 steps) to 31 s (2 steps) on 16 vCPUs, summing to 2.7 min."]}}